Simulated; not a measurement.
{"formula": "Sr3ZnPdO6", "space_group": "R-3c", "property": "point defect", "of": {"defect": "Zn vacancy"}, "method": {"name": "r²SCAN supercell at one k-point, searched from several starting structures in PBEsol, corrected for its size, and set against HSE06's band edges", "program": "VASP 6.6.1, with our DFT code for the band edges and the permittivity, and pydefect 0.10.1 for the correction"}, "notes": ["Charges from +2 to −2 were calculated, in a supercell of 66 atoms whose images lie 9.6 Å apart. There, at one mean-value k-point, away from Γ, VASP relaxed 26 defect structures with PBEsol, and then, with r²SCAN, the best at each charge that the defect held. A relaxation stops, often at its first step in the second functional, once it is predicted to gain under 4 meV more in the first or 8 meV in the second, and that gain is counted. One that runs out of steps may have up to 50 meV left. The size correction (after Kumagai and Oba) uses a static permittivity of 13.1 to 14.1 by axis.", "At a charge of 0 or above, the vacancy's holes can bond the anions around it in many ways. So further starting structures brought those anions together, or moved one towards the empty site. The most promising new structures, if any, were also relaxed in r²SCAN, and count where it finds them clearly lower. A still lower one isn't ruled out.", "The remaining notes are on the crystal's structure and ground state.", "The gap of an oxide of Zn, Cd, In or tetravalent Sn in r²SCAN is often half the real one."], "caution": "Some of these results are doubtful; see the notes after them.", "values": {"host_band_gap_eV": 3.83, "stable_charges": null, "transition_levels": [{"charges": "+1/0", "above_valence_band_eV": null, "below_conduction_band_eV": null}, {"charges": "0/-1", "above_valence_band_eV": null, "below_conduction_band_eV": null}, {"charges": "-1/-2", "above_valence_band_eV": 1.48, "below_conduction_band_eV": 2.34}], "formation_energy_with_fermi_level_at_valence_band_top_eV": {"+2": 3.26, "+1": 2.86, "0": null, "-1": 3.85, "-2": 5.33}, "formation_energy_with_fermi_level_in_mid_gap_eV": 1.5, "growth_for_these_energies": {"favours_the_defect": "most", "chemical_potentials_from_elements_at_0_K_eV": {"Zn": -2.31}, "in_equilibrium_with": ["O₂ gas at 1000 K and 1 bar", "solid Sr₄PdO₆ from the Materials Project", "solid Sr₂PdO₃ from the Materials Project"]}, "opposite_growth": {"chemical_potentials_from_elements_at_0_K_eV": {"Zn": -2.02}, "in_equilibrium_with": ["solid ZnO from the Materials Project", "solid Sr₂PdO₃ from the Materials Project", "solid SrZnO₂ from the Materials Project"], "adds_to_formation_energy_eV": 0.3}, "unpaired_electrons": {"+1": 1, "0": 0, "-1": 1, "-2": 0}}, "structure": {"cell": {"a": 9.607, "c": 11.12}, "sites": [["Sr", "18e", 0.3658, 0, 0.25], ["Zn", "6a", 0, 0, 0.25], ["Pd", "6b", 0, 0, 0], ["O", "36f", 0.0211, 0.1731, 0.3871]], "relaxed_in": "r²SCAN", "starting_structure": "a guess, made by putting other elements into another crystal's structure, and relaxing or resizing it with learned potentials"}, "ground_state": {"method": "r²SCAN", "program": "our DFT code", "energy_above_hull_meV_per_atom": 0, "magnetic_order": "none"}, "notes_on_the_results": {"notes": ["Aligned by the mean electrostatic potential, HSE06's valence-band top lies 0.95 eV below r²SCAN's, and its conduction-band bottom 0.44 eV above r²SCAN's, whose gap is 2.43 eV with the supercell's settings. Unless it is said below, a deep level stays put while those edges move, so its depth changes by that edge's shift.", "At a charge of −2, its 6 nearest O (at first 2.19 Å away) move about 0.2 Å outwards. At a charge of −1, with one unpaired electron and 73% of the atoms' spin on two Pd and four O, its 6 nearest O (at first 2.19 Å away) move about 0.15 Å outwards. At a charge of +1, with one unpaired electron and 58% of the atoms' spin on one Pd and two O, its 6 nearest O (at first 2.19 Å away) move by up to 0.3 Å outwards and 0.6 Å inwards, and two O have formed a bond of 1.47 Å.", "At a charge of +2 it or the atoms near it can rearrange, but the best such structure that was found misses being stable by 0.40 eV where it comes nearest: its 6 nearest O (at first 2.19 Å away) move by up to 0.3 Å outwards and 0.6 Å inwards, and 4 atoms have between them formed 2 O–O bonds of 1.47 Å.", "The following capture's numbers are only for information, and aren't settled, since its level may in truth be shallow. At a charge of −1 the defect can capture an electron from the conduction-band bottom, which frees 2.34 eV. The atoms then move, by 1.1 amu^½ Å in mass-weighted distance, and give 0.39 eV to phonons, so the emission peaks at 1.96 eV. Of that relaxation, 0.25 eV is the correction for the cell's size, mostly for the ions' polarisation beyond it. The motion and its forces are only those within the cell. By the forces that set off that motion, the phonons' mean energy is 54 meV, and so the Huang–Rhys factor is 7.2. That makes the band 0.34 eV wide at half its height in the cold, and 0.39 eV at 300 K. The two states' parabolas cross 2.5 eV up, which is the classical barrier to capture without light. Any error in HSE06's gap passes into these energies.", "The closed shell at a charge of 0 came out unstable beside a stable open one, from whose structure it wasn't started. So a lower form or spin of it may have been missed, and its energy and levels aren't settled.", "These numbers aren't settled, and are only for information. The charges that came out stable are +1, −1 and −2. With the Fermi level at the valence-band top, the formation energy came out at 3.80 eV at a charge of 0. Counted from the valence-band top, the runs put the level (+1/−1) at 0.49 eV.", "O₂ is taken as no richer than at 1000 K and 1 bar, and all else is at 0 K. With the Fermi level less than 1.16 eV below the conduction-band bottom its energy is below zero, so it would form until it had pushed the Fermi level back.", "The depth of the level (−1/−2) is nearly all the valence-band top's move to HSE06's and the size correction, so it may in truth be shallow. Its structure at a charge of 0 isn't described here, and may differ by bonds that are broken or made. In such a compound of Pd, HSE06's gap may be too wide as well as too narrow, and the levels' depths err with it. The edges' error also passes into the formation energies of charged states, and of those with a shallow or localised carrier."], "on_the_method": {"known_error": "This sort of defect wasn't checked systematically, but donors' levels deeper than 0.1 eV were 0.4 eV from measured ones on average, and anion vacancies' 0.6 eV; formation energies were 0.5 eV off for Schottky and Frenkel pairs, nearly all in halides, and a like calculation of neutral oxygen vacancies was 0.8 eV off."}}, "run_times": {"this_property": ["Our DFT code, r²SCAN single point (22 atoms, 32 k-points): 18 s on 4 vCPUs (Intel Xeon).", "Our DFT code, HSE06 single point with band energies (22 atoms, 32 k-points, bands at 1 k-point): 82 s on 16 vCPUs (Intel Xeon).", "Our DFT code, r²SCAN single point with band energies (22 atoms, 80 k-points, bands at 4 k-points): 24 s on 4 vCPUs (Intel Xeon).", "Our DFT code, r²SCAN DFPT Γ-point phonons, permittivity and Born charges with their ground state (22 atoms, 54 k-points, further k-points of its own for the field's response): 45 s on 16 vCPUs (AMD EPYC).", "pydefect, finite-size charge corrections, 32 runs: 2 to 6 s each on 4 vCPUs, summing to 98 s.", "Its runs, timed or not, include those on the perfect crystal, and any on an element, but not those behind its hull of competing phases."]}}